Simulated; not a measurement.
{"formula": "SrLaN4", "space_group": "C2", "property": "optical response and colour of a metal", "method": {"name": "r²SCAN", "program": "dft", "known_error": "In our tests on 21 metals, its reflectance near 633 nm missed the measured one by 4 percentage points in the median, but by 19 to 28 in copper, TiN and AuAl₂, and in an earlier test by 38 in VN."}, "notes": ["The spectrum is that of independent particles, without local fields or spin–orbit coupling. The free electrons' damping isn't calculated, but taken as 0.1 eV. The transitions between bands are smeared by 0.1 eV, and their lifetimes, which would smooth peaks and dips, are left out.", "r²SCAN misplaces the f levels of La, so the transitions from or to them are unreliable.", "The lowest plasmon is taken as the first energy at which ε₁ rises through zero with an ε₂ under 2, or under 5 if that zero is sharp. The strongest peak of energy loss can lie far higher."], "structure": {"cell": {"a": 6.653, "b": 4.142, "c": 6.72, "beta": 104.31}, "sites": [["Sr", "2a", 0, 0, 0], ["La", "2b", 0, 0.405, 0.5], ["N", "4c", 0.197, 0.8347, 0.6942], ["N", "4c", 0.2011, 0.5643, 0.2063]], "relaxed_in": "r²SCAN", "starting_structure": "a calculated one from the Open Quantum Materials Database"}, "values": {"unscreened_plasma_energy_of_free_electrons_eV": 4.7, "least_unscreened_plasma_energy_over_polarisations_eV": 2.77, "polarisation_of_plasmon_and_onset": "in the direction in which the crystal conducts best", "lowest_plasmon_eV": 3.09, "interband_onset_eV": null, "width_of_clear_window_above_plasmon_eV": 0.07, "reflectance_percent": {"450 nm": 36, "550 nm": 56, "633 nm": 63, "650 nm": 63}, "permittivity_at_633_nm": {"ε1": -3.6, "ε2": 0.93}, "dip_in_reflectance": {"wavelength_nm": 390, "reflectance_percent": 21}, "interband_ε2": {"0.5 eV": 55, "0.75 eV": 13, "1 eV": 5.1, "1.25 eV": 2.5, "1.5 eV": 1.3, "2 eV": 0.61, "3 eV": 2.4, "5 eV": 3.5}, "plasmonic_quality_−ε1/ε2_at_633_nm": 3.9, "colour_CIELAB": {"L*": 79, "a*": 3, "b*": 22, "C*": 22}, "sunlight_absorbed_by_an_opaque_piece_percent": 36, "daylight_through_a_10_nm_film_percent": 76, "width_of_hyperbolic_range_eV": 1.29, "absorption_of_a_small_sphere_in_water_um2_per_um3": {"400 to 700 nm": 45, "700 to 1350 nm": 9.8}, "mean_interband_ε2_from_800_to_2500_nm": 11}, "ground_state": {"method": "r²SCAN", "program": "dft", "energy_above_hull_meV_per_atom": 23, "magnetic_order": "none", "kind_of_order_is_decided_in_this_method": false}, "notes_on_the_results": {"notes": ["A reflectance is a flat surface's at normal incidence, and the colour is that of its mirror reflection in daylight. They and ε are means over polarisations. The film is free-standing, and the sunlight is AM1.5G. The sphere is far smaller than the wavelength, and a value for a range is a mean over photon energy. The dip is the lowest clear local minimum from 390 to 750 nm, and its place is only rough.", "The crystal is so anisotropic that the film is calculated from the whole tensor of ε, and not from its mean. The film's value is the daylight that passes through flat grains which are much wider than the wavelength, averaged over all their orientations, for unpolarised light that falls face on. A single crystal 10 nm thick would pass 57 to 88%, depending on its orientation. A film whose grains are far smaller than its thickness would pass 72%, by Bruggeman's effective medium. We haven't tested either model of the grains against a measured film, and grains of a size between them can give a value outside both.", "The free electrons' plasma energy is 4.70 eV (5.6 nearly perpendicular to the bc plane, 5.2 along b and 2.8 at 7° from c). The plasmon is given for light polarised in the direction in which the crystal conducts best. With the transitions between bands, the lowest plasmon lies at 3.09 eV, where that polarisation's ε₁ rises through zero and ε₂, with the free electrons' part, is 0.89.", "Up to 8 eV, the mean ε₂ of the transitions between bands has local peaks of 7.5 at 3.5 eV and 2.1 at 7.1 eV. For light polarised in the direction in which the crystal conducts best, the ε₂ of the transitions between bands is already over 1 at 0.3 eV, the lowest energy that is looked at, so no onset is given. But it falls under 1 higher up. Counting only energies below 5 eV, it stays there longest from 1.70 eV, and that stretch ends at 3.16 eV. It stays under 1 from the plasmon up to 3.16 eV, which is a clear window of 0.07 eV, less than the transitions are smeared by.", "At 633 nm, by axis, ε is −9.2 + 1.0i nearly perpendicular to the bc plane, −4.5 + 0.88i along b and 2.9 + 0.89i at 9° from c. Depending on the polarisation, the reflectance runs from 8 to 94%, a contrast of 86 points.", "Between 0.5 and 5 eV, a small sphere of it in water absorbs with its most prominent peak at 2.52 eV, where its cross-section for each volume is 156 μm² per μm³ and ε is −3.5 + 0.60i for the polarisation that absorbs most. The sphere's plasmon needs ε₁ near −3.5 and a small ε₂.", "From 1.67 eV to 2.96 eV the crystal is hyperbolic: ε₁ is negative for one polarisation and positive for another, and in both larger in size than ε₂. The loss matters least at 2.44 eV, where ε is −4.1 + 0.63i nearly perpendicular to the bc plane and 5.6 + 0.93i at 7° from c. Its lower end is set by the positive ε₁, and just beyond it ε is 1.0 + 1.1i at 9° from c. Its upper end is set by the negative ε₁, and just beyond it ε is −0.70 + 0.71i nearly perpendicular to the bc plane."]}, "run_times": {"this_property": ["r²SCAN single point with independent-particle optics (6 atoms, 726 k-points, 67 bands, k·p interpolation between the k-points): 98 s on 4 vCPUs (AMD EPYC)."]}}